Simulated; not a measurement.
{"formula": "Zn3Sb4O6F6", "space_group": "I-43m", "property": "Seebeck coefficient against doping and temperature", "of": {"carriers": "holes"}, "method": {"name": "Boltzmann equation at a constant relaxation time, on r²SCAN's bands with spin–orbit coupling", "program": "The DFT code and BoltzTraP2 26.3.1", "known_error": "In our only tests with gaps over 1 eV in r²SCAN, on three oxides and TiCoSb, whose gaps reach 2.2 eV, it fell short of all 14 measured coefficients, typically by a third."}, "notes": ["BoltzTraP2 interpolated the bands from 62 k-points that symmetry leaves distinct, and misses further points near the edges by about 1 meV.", "Each mass is that of one parabolic band with as many holes and the same conductivity or Seebeck coefficient.", "While one sign of carrier conducts, the coefficient depends on how the relaxation time changes with energy, and not on its length. The second set of values has scattering in proportion to the density of states, which in doped crystals missed measurements by more, nearly always falling short, and sometimes had the wrong sign.", "Doping only moves the Fermi level in the static crystal's bands, which is crude at 10²¹ per cm³. Phonon drag and polarons are left out, and whether the crystal can be so doped or so heated isn't calculated.", "The remaining notes are on the crystal's structure and ground state.", "The gap in r²SCAN is typically 20 to 30% too narrow, by our tests."], "caution": "Some of these results are doubtful; see the notes after them.", "structure": {"cell": {"a": 8.167}, "sites": [["Zn", "6b", 0, 0.5, 0.5], ["Sb", "8c", 0.1608, 0.1608, 0.1608], ["O", "12e", 0.2498, 0, 0], ["F", "12d", 0.25, 0.5, 0]], "relaxed_in": "r²SCAN", "starting_structure": "a measured one from the Crystallography Open Database"}, "values": {"net_doping_per_cm3": [1e+18, 1e+19, 1e+20, 1e+21], "seebeck_coefficient_microvolt_per_K": {"300 K": [728, 530, 331, 135], "600 K": [781, 583, 384, 186], "900 K": [812, 614, 416, 217]}, "seebeck_coefficient_with_scattering_by_density_of_states_microvolt_per_K": {"300 K": [700, 502, 307, 122], "600 K": [761, 563, 365, 166], "900 K": [791, 593, 394, 195]}, "conductivity_over_relaxation_time_1e18_per_ohm_m_s": {"300 K": [0.016, 0.16, 1.6, 15], "600 K": [0.013, 0.13, 1.3, 13], "900 K": [0.011, 0.11, 1.1, 9.9]}, "fermi_level_below_the_valence_band_top_eV": {"300 K": [-0.16, -0.1, -0.04, 0.04], "600 K": [-0.36, -0.25, -0.12, 0.01], "900 K": [-0.59, -0.41, -0.23, -0.04]}, "conductivity_mass_in_electron_masses": {"300 K": [1.8, 1.8, 1.8, 1.9], "600 K": [2.1, 2.1, 2.1, 2.3], "900 K": [2.6, 2.6, 2.7, 2.8]}, "seebeck_mass_in_electron_masses": {"300 K": [6.1, 6.1, 6.1, 5.3], "600 K": [4.6, 4.6, 4.6, 4.2], "900 K": [3.9, 3.9, 3.9, 3.7]}, "highest_power_factor_over_relaxation_time_1e10_W_per_m_K2_s": {"300 K": 29, "600 K": 43, "900 K": 47}, "doping_at_that_power_factor_per_cm3": {"300 K": 6e+20, "600 K": 1e+21, "900 K": 1e+21}, "seebeck_coefficient_at_that_power_factor_microvolt_per_K": {"300 K": 177, "600 K": 186, "900 K": 217}, "gap_of_these_bands_eV": 3.5}, "ground_state": {"method": "r²SCAN", "program": "dft", "energy_above_hull_meV_per_atom": 0, "magnetic_order": "none"}, "notes_on_the_results": {"notes": ["The bands have a gap of 3.50 eV, against a gap of 3.53 eV without spin–orbit coupling.", "Within 0.3 eV of their top, the valence bands have maxima at Γ (one valley, shared by 2 bands), at H (one valley, 0.01 eV lower), at Γ (one valley, 0.06 eV lower), at H (one valley, shared by 2 bands, 0.25 eV lower) and further off at other points. Valleys with a barrier of under 15 meV between them count as one.", "The highest power factor is sought among the dopings of 10¹⁷ to 10²¹ per cm³ that give the coefficient the carriers' own sign, and leave the Fermi level within 0.5 eV of the gap. At 600 and 900 K it is still rising at one of those limits."]}, "run_times": {"this_property": ["r²SCAN+SOC single point with band energies, 3 runs (19 atoms, 32 k-points): from 15 s (bands at 13 k-points) to 45 s (bands at 65 k-points) on 16 vCPUs (AMD EPYC), summing to 77 s.", "BoltzTraP2, band interpolation and Boltzmann transport (19 atoms, 24 bands, 62 irreducible k-points): 8 s on 4 vCPUs (Intel Xeon).", "BoltzTraP2, band interpolation and search for valleys (19 atoms, 24 bands, 62 irreducible k-points): 2 s on 4 vCPUs (Intel Xeon).", "Together these used 21 vCPU-minutes."]}}